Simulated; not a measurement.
{"series": "Guests making the same hops into vacancies of amorphous Ti₃₅Al₁₅N₅₀, in which only the guest changes", "guest": "Au", "host": "amorphous Ti₃₅Al₁₅N₅₀", "what": "One Au atom on a site of Ti, hopping into a vacancy of that site's element beside it. A real glass needn't diffuse by vacancies, which can close up, above all when it's warm.", "method": "Plane-wave PAW DFT in our DFT code, in neutral cells at the host's own lattice, with a Gaussian smearing of 0.1 eV and no vibrational terms. r²SCAN relaxed the atoms to about 0.025 eV/Å, and ran climbing-image elastic bands to 0.06, at the one k-point (¼, ¼, ¼) and without the program's default test that a top has only one unstable direction. Its energies are single points with a search for lower electronic states, on a shifted 2×2×2 mesh, with a smooth cutoff centred on 510 eV, and are extrapolated to no smearing. PBEsol and RPBE have the same structures, scaled to the host's volume in that functional, with no relaxation or search of their own, so a very low barrier can come out negative. They start from r²SCAN's state, or for a foreign guest from V to Ni afresh, with a moment on it.", "search": "The learned potential PET-MAD-S 1.6 tried 24 random vacancies, each with up to three of its nearest like atoms. 23 stayed open at both ends of a hop with a barrier, and each took its easiest such hop. r²SCAN ran 12 of them for the host's own atom, and these are among those that it confirmed. So they aren't a fair sample of all its sites, and probably favour that atom over a guest. A guest starts from that atom's band. The potential also relaxed three bowed paths for it, and r²SCAN ran the lowest that went another way, if that was about as low. Other neighbours' hops, and the vacancy's way back round the guest, weren't tried.", "definitions": "The substitution energy is that of exchanging a host atom for the guest, with both elements as reservoirs. It and the binding count from any lower state to which the host relaxed once its atom was put back (host_settled_by_eV). A vacancy's formation energy is against its own element too. The binding is positive where the guest makes the vacancy cheaper to form. The barrier is the path's top over its start. The activation over the host's own atom is the guest's barrier, less that atom's on the same hop and less the binding. An element's reference is its crystal, relaxed in each functional: face-centred cubic Au; hexagonal close-packed Ti. A rate is (kT/h) exp(−barrier/kT), with that prefactor assumed, for a guest that is already at the start. It ignores the hop back, and so is no rate of diffusion. Neighbours lie within 0.45 Å of the sum of the two covalent radii. Charges and volumes are Bader's, and are null where the program warned of unstable basins at or beside the guest, and for Be, whose charges proved erratic. Moments are Hirshfeld's, and in a host that is otherwise no magnet a small one on the cell alone may be an artefact. atoms_near lists those within 3.6 Å of the guest, by their x, y and z from it in Å. band is at the one k-point, and gives each image's distance of the guest from its start in Å, and its energy in eV. Of the other bands, an unfinished one was usually stopped as too high, so its top is no saddle, and one to no well ends under 0.05 eV below its top. band's_warnings are the program's own codes. estimated_change_at_a_relaxed_volume_eV comes from the pressures and the bulk modulus, and isn't included in any value.", "lab_check": "This sort of host hasn't been checked. In metallic glasses, changes between guests in the main method's mean activation over the host's own atom missed those in measured activation energies of diffusion by 105% of their size.", "known_errors": "Sites differ, and one guest's barriers in one host scatter by a median 60% of their mean. A missed path leaves a barrier too high. Twice as many bowed paths from another seed moved 48 barriers by a mean of 0.000 eV (0.0% of their mean size). Going from the one k-point to the mesh moved 1309 barriers of voids and vacancies by a mean of 0.05 eV (5% of their mean size), and a 3×3×3 mesh then moved 16 voids' barriers by a mean of 0.02 eV (1% of their mean size). VASP's r²SCAN, on the same structures, differed from 23 barriers by a mean of 0.005 eV (0.5% of their mean size). The test of a top's order left 13 voids' barriers unchanged, 12 of them in metallic glasses. Three more, in trial cells of nitrides, gave no comparison, as the repeat found a lower start. No larger cell was tried.", "the_host": {"cells": "3 periodic cells with no surface, chosen from four or five for a low energy and no strong Bragg peak, though so small a cell can be partly ordered or demixed. Learned potentials quenched them from the melt (NEP89, under 1 GPa, at about 400 K/ps; PET-MAD-S 1.6 at about 200 K/ps), with springs to keep hot anions from pairing. The learned PET-MAD-S 1.6 annealed each briefly and kept whichever of 430 or more local disturbances, swaps of unlike atoms among them, lowered it, and r²SCAN relaxed it to about zero stress. Such a glass can still settle further, and a deposited film can be more porous, less pure or crystalline.", "atoms_in_a_cell": {"Al": 18, "N": 60, "Ti": 42}, "in_r²SCAN_without_spin": {"density_g_cm3": 4.16, "one_cell's_rough_bulk_modulus_GPa": 170, "states_at_the_Fermi_level_per_eV_and_atom": 0.29, "mean_Bader_charges_e": {"Al": 2.34, "N": -1.94, "Ti": 1.77}}}, "over_the_hops": {"on_Ti_sites": {"substitution_energy_eV": {"count": 4, "mean": {"r²SCAN": 3.91, "PBEsol": 4.1, "RPBE": 3.59}, "r²SCAN's_range": [2.71, 5.44], "r²SCAN's_standard_error": 0.58, "methods'_agreement_beyond_0.05_eV": {"on_each_member's_sign": {"agree": 4, "disagree": 0}, "on_each_pair's_order": {"agree": 6, "disagree": 0}}}, "binding_to_the_vacancy_eV": {"count": 1, "mean": {"r²SCAN": -0.23, "PBEsol": -0.11, "RPBE": -0.19}, "methods'_agreement_beyond_0.05_eV": {"on_each_member's_sign": {"agree": 1, "disagree": 0}}}, "barrier_eV": {"count": 3, "mean": {"r²SCAN": 0.71, "PBEsol": 0.57, "RPBE": 0.62}, "r²SCAN's_range": [0.25, 1.25], "r²SCAN's_standard_error": 0.29, "methods'_agreement_beyond_0.05_eV": {"on_each_member's_sign": {"agree": 3, "disagree": 0}, "on_each_pair's_order": {"agree": 3, "disagree": 0}}}, "activation_over_the_host's_own_atom_eV": {"count": 1, "mean": {"r²SCAN": 0.17, "PBEsol": -0.11, "RPBE": 0.05}, "methods'_agreement_beyond_0.05_eV": {"on_each_member's_sign": {"agree": 0, "disagree": 1}}}}}, "hops": [{"hop": 1, "cell": 1, "between_sites_of": "Ti", "doubts": ["Some of these results are doubtful; see the notes after them."], "barrier_eV": {"r²SCAN": 0.25, "PBEsol": 0.17, "RPBE": 0.23}, "end_over_start_eV": {"r²SCAN": -0.46, "PBEsol": -0.45, "RPBE": -0.39}, "substitution_energy_eV": {"r²SCAN": 2.71, "PBEsol": 3.14, "RPBE": 2.59}, "binding_to_the_vacancy_eV": {"r²SCAN": -0.23, "PBEsol": -0.11, "RPBE": -0.19}, "activation_over_the_host's_own_atom_eV": {"r²SCAN": 0.17, "PBEsol": -0.11, "RPBE": 0.05}, "barrier_of_the_host's_own_atom_eV": {"r²SCAN": 0.31, "PBEsol": 0.4, "RPBE": 0.37}, "vacancy's_formation_energy_with_no_guest_eV": {"r²SCAN": 3.22, "RPBE": 2.9}, "log10_of_the_hop's_rate_per_s": {"100 °C": {"r²SCAN": 9.4, "PBEsol": 10.6, "RPBE": 9.8, "spread": 1.2}, "400 °C": {"r²SCAN": 11.2, "PBEsol": 11.9, "RPBE": 11.4, "spread": 0.7}}, "in_r²SCAN": {"with_no_vacancy": {"distance_from_the_site_Å": 0.9, "neighbours": {"Al": {"count": 1, "shortest_Å": 2.62, "mean_Å": 2.62}, "N": {"count": 1, "shortest_Å": 2.23, "mean_Å": 2.23}, "Ti": {"count": 6, "shortest_Å": 2.7, "mean_Å": 2.97}}, "charge_e": -0.52, "volume_Å³": 22.7, "moment_μB": 0.0, "cell's_moment_μB": 0.7}, "at_the_start": {"neighbours": {"Al": {"count": 1, "shortest_Å": 3.0, "mean_Å": 3.0}, "N": {"count": 2, "shortest_Å": 2.04, "mean_Å": 2.1}, "Ti": {"count": 4, "shortest_Å": 2.93, "mean_Å": 3.04}}, "charge_e": 0.15, "volume_Å³": 22.6, "moment_μB": 0.0, "atoms_near": "N 0.36 1.41 1.44; N -0.55 -1.83 -1.01; N -0.24 -1.64 2.27; N -2.86 0.45 -0.41; Ti -0.88 -2.69 0.73; Al -0.01 -1.19 -2.76; N 2.78 -0.66 1.06; Ti 2.23 1.15 1.76; Ti -0.18 0.19 3.07; Ti 0.96 2.14 -2.03; N 1.03 0.31 -2.95; Al -2.19 0.96 -2.20; N -0.96 2.47 -1.91; Ti 1.72 -1.73 2.41; Ti 3.42 0.50 -0.47; Al -2.30 -1.96 -1.86"}, "at_the_top": {"neighbours": {"Al": {"count": 1, "shortest_Å": 3.01, "mean_Å": 3.01}, "N": {"count": 3, "shortest_Å": 2.06, "mean_Å": 2.27}, "Ti": {"count": 5, "shortest_Å": 3.02, "mean_Å": 3.17}}, "charge_e": 0.21, "volume_Å³": 22.7, "moment_μB": 0.0, "atoms_near": "N 0.91 1.15 1.45; N -2.30 0.12 -0.55; N -0.06 -2.11 -1.08; N 0.35 -1.92 2.17; Al -1.65 0.70 -2.41; Ti -0.36 -2.94 0.63; N -0.46 2.23 -2.00; Ti 0.37 -0.08 3.00; Ti 1.47 1.89 -2.10; Al 0.52 -1.46 -2.79; Ti -0.35 2.52 2.05; N 1.56 0.05 -2.96; Ti 2.77 0.85 1.69; Al -1.79 -2.24 -1.94; N 3.25 -0.93 0.92; N -1.32 1.04 3.09"}, "moving_most_across_the_top": "the guest", "at_the_end": {"neighbours": {"N": {"count": 2, "shortest_Å": 2.02, "mean_Å": 2.04}, "Ti": {"count": 2, "shortest_Å": 2.74, "mean_Å": 2.83}}, "charge_e": 0.21, "volume_Å³": 23.1, "moment_μB": 0.0, "cell's_moment_μB": 0.7}, "jump_Å": 1.36, "neighbours_left_behind": 5, "other_atoms_that_moved_over_1_Å": ["N 1.1"], "band": [[0.0, 0.0], [0.1, 0.01], [0.6, 0.22], [1.1, -0.22], [1.4, -0.4], [1.4, -0.43], [1.4, -0.43], [1.4, -0.44], [1.4, -0.39], [1.4, -0.4], [1.4, -0.47]], "other_bands'_tops_eV": ["0.22"], "moved_with_spin": false, "rise_in_the_cell's_pressure_from_start_to_top_GPa": -0.08, "estimated_change_at_a_relaxed_volume_eV": {"barrier": 0.0}}, "notes_on_the_results": {"doubts": ["At the end, the guest lies over 1 Å from its place in the hop of the host's own atom."]}}, {"hop": 2, "cell": 1, "between_sites_of": "Ti", "no_binding": "The guest's places with and without the vacancy are 1.1 Å apart, so the difference between two sites might count as binding.", "doubts": ["Some of these results are doubtful; see the notes after them."], "barrier_eV": {"r²SCAN": 1.25, "PBEsol": 0.99, "RPBE": 1.08}, "end_over_start_eV": {"r²SCAN": 0.77, "PBEsol": 0.58, "RPBE": 0.62}, "substitution_energy_eV": {"r²SCAN": 3.45, "PBEsol": 3.68, "RPBE": 3.15}, "barrier_of_the_host's_own_atom_eV": {"r²SCAN": 0.92, "PBEsol": 0.98, "RPBE": 0.81}, "log10_of_the_hop's_rate_per_s": {"100 °C": {"r²SCAN": -4.0, "PBEsol": -0.5, "RPBE": -1.7, "spread": 3.5}, "400 °C": {"r²SCAN": 3.8, "PBEsol": 5.7, "RPBE": 5.1, "spread": 1.9}}, "in_r²SCAN": {"with_no_vacancy": {"distance_from_the_site_Å": 0.9, "neighbours": {"Al": {"count": 1, "shortest_Å": 2.32, "mean_Å": 2.32}, "N": {"count": 2, "shortest_Å": 2.31, "mean_Å": 2.37}, "Ti": {"count": 5, "shortest_Å": 2.83, "mean_Å": 3.03}}, "charge_e": -0.94, "volume_Å³": 27.1, "moment_μB": 0.0, "cell's_moment_μB": 0.1}, "at_the_start": {"neighbours": {"Al": {"count": 2, "shortest_Å": 2.38, "mean_Å": 2.64}, "N": {"count": 1, "shortest_Å": 2.52, "mean_Å": 2.52}, "Ti": {"count": 3, "shortest_Å": 2.71, "mean_Å": 2.82}}, "charge_e": -0.94, "volume_Å³": 28.1, "moment_μB": 0.0, "cell's_moment_μB": 0.6, "atoms_near": "Al -1.97 -1.21 0.56; N 0.94 0.81 2.19; N -1.08 1.75 -1.68; Ti -0.88 -0.25 -2.55; Ti 1.43 -2.16 -0.95; Al 2.53 -0.03 1.42; Ti -0.87 1.20 2.62; N 1.10 -0.95 -2.66; N -1.62 2.39 1.27; N 2.64 -1.66 0.51; N 1.73 2.59 -1.61; Ti -0.99 3.36 -0.42"}, "at_the_top": {"neighbours": {"Al": {"count": 2, "shortest_Å": 2.77, "mean_Å": 2.84}, "N": {"count": 2, "shortest_Å": 2.15, "mean_Å": 2.16}, "Ti": {"count": 4, "shortest_Å": 2.76, "mean_Å": 2.98}}, "charge_e": -0.29, "volume_Å³": 24.5, "moment_μB": 0.0, "cell's_moment_μB": 0.1, "atoms_near": "N 0.31 2.10 -0.36; N -0.32 -1.55 -1.48; Ti -0.29 -2.72 0.38; Al 1.10 -0.64 2.46; N -2.49 1.14 -0.57; Ti -2.30 -0.81 -1.44; Al 1.06 2.27 1.46; Ti -1.16 2.12 -1.72; N 1.15 -2.34 1.62; N 2.32 0.83 1.96; Ti -0.09 -0.60 -3.31; N -0.37 0.19 3.41; Al 3.43 0.74 0.38; N 3.43 -0.80 -0.74"}, "moving_most_across_the_top": "the guest", "at_the_end": {"neighbours": {"N": {"count": 2, "shortest_Å": 2.01, "mean_Å": 2.02}, "Ti": {"count": 5, "shortest_Å": 2.7, "mean_Å": 3.0}}, "charge_e": 0.09, "volume_Å³": 22.7, "moment_μB": 0.0, "cell's_moment_μB": 0.8}, "jump_Å": 2.57, "neighbours_left_behind": 4, "other_atoms_that_moved_over_1_Å": [], "band": [[0.0, 0.0], [0.1, 0.04], [0.4, 0.26], [0.8, 0.74], [1.1, 1.03], [1.5, 1.2], [1.9, 1.29], [2.2, 1.07], [2.4, 0.85], [2.6, 0.8]], "moved_with_spin": false, "rise_in_the_cell's_pressure_from_start_to_top_GPa": 0.14, "estimated_change_at_a_relaxed_volume_eV": {"barrier": -0.01}}, "notes_on_the_results": {"doubts": ["At the start, a host atom lies over 1 Å from its place in the hop of the host's own atom.", "At the end, a host atom lies over 1 Å from its place in the hop of the host's own atom."]}}, {"hop": 3, "cell": 2, "between_sites_of": "Ti", "left_the_site": "With no vacancy beside it, the guest slid 1.4 Å off the site.", "no_binding": "The guest's places with and without the vacancy are 1.5 Å apart, so the difference between two sites might count as binding.", "doubts": ["At the start, the guest lies over 1 Å from its place in the hop of the host's own atom."], "barrier_eV": {"r²SCAN": 0.62, "PBEsol": 0.55, "RPBE": 0.56}, "end_over_start_eV": {"r²SCAN": 0.48, "PBEsol": 0.43, "RPBE": 0.39}, "substitution_energy_eV": {"r²SCAN": 4.05, "PBEsol": 4.24, "RPBE": 3.65}, "barrier_of_the_host's_own_atom_eV": {"r²SCAN": 0.62, "PBEsol": 0.72, "RPBE": 0.52}, "vacancy's_formation_energy_with_no_guest_eV": {"r²SCAN": 2.84, "PBEsol": 3.07, "RPBE": 2.36}, "log10_of_the_hop's_rate_per_s": {"100 °C": {"r²SCAN": 4.5, "PBEsol": 5.5, "RPBE": 5.4, "spread": 1.0}, "400 °C": {"r²SCAN": 8.5, "PBEsol": 9.0, "RPBE": 9.0, "spread": 0.5}}, "in_r²SCAN": {"with_no_vacancy": {"distance_from_the_site_Å": 1.4, "neighbours": {"Al": {"count": 1, "shortest_Å": 2.57, "mean_Å": 2.57}, "N": {"count": 2, "shortest_Å": 1.97, "mean_Å": 2.11}, "Ti": {"count": 6, "shortest_Å": 2.62, "mean_Å": 3.06}}, "charge_e": 0.12, "volume_Å³": 19.0, "moment_μB": 0.0, "cell's_moment_μB": 0.2}, "at_the_start": {"neighbours": {"Al": {"count": 1, "shortest_Å": 2.57, "mean_Å": 2.57}, "N": {"count": 3, "shortest_Å": 2.08, "mean_Å": 2.21}, "Ti": {"count": 4, "shortest_Å": 2.9, "mean_Å": 2.99}}, "charge_e": 0.09, "volume_Å³": 22.6, "moment_μB": 0.0, "cell's_moment_μB": 0.9, "atoms_near": "N -1.49 -1.37 0.47; N 1.80 1.10 0.04; N -1.04 2.18 -0.31; Al 1.04 1.41 1.88; Ti 2.86 -0.47 0.01; Ti -2.22 -1.34 -1.31; Ti -0.23 -2.91 0.10; N -1.53 0.11 -2.53; Ti -2.47 1.55 -1.44; N -0.61 1.91 2.72; N 2.79 -0.93 -1.82; N 1.34 -0.01 3.22; N -0.97 -2.78 -1.88; N 2.70 -1.86 1.43; Al 1.39 -1.85 2.75; Ti 2.71 1.43 -1.89"}, "at_the_top": {"neighbours": {"Al": {"count": 1, "shortest_Å": 2.97, "mean_Å": 2.97}, "N": {"count": 3, "shortest_Å": 2.11, "mean_Å": 2.27}, "Ti": {"count": 6, "shortest_Å": 2.82, "mean_Å": 3.07}}, "charge_e": 0.17, "volume_Å³": 22.3, "moment_μB": 0.0, "cell's_moment_μB": 0.7, "atoms_near": "N 1.74 0.88 0.81; N -1.53 -0.08 -1.73; N -1.14 2.05 0.38; N -1.64 -1.60 1.21; Ti -2.31 -1.53 -0.55; Al 0.95 1.20 2.54; Ti 2.83 -0.66 0.73; Ti -2.57 1.38 -0.73; N 1.18 1.82 -2.20; Ti 2.64 1.24 -1.17; N 2.76 -1.12 -1.10; Ti -0.35 -3.06 0.83; Ti -0.74 -1.67 -2.71; N -1.08 -2.98 -1.16"}, "moving_most_across_the_top": "the guest", "at_the_end": {"neighbours": {"N": {"count": 3, "shortest_Å": 2.05, "mean_Å": 2.2}, "Ti": {"count": 6, "shortest_Å": 2.84, "mean_Å": 3.03}}, "charge_e": 0.22, "volume_Å³": 21.6, "moment_μB": 0.0, "cell's_moment_μB": 0.6}, "jump_Å": 1.18, "neighbours_left_behind": 3, "other_atoms_that_moved_over_1_Å": [], "band": [[0.0, 0.0], [0.1, 0.03], [0.3, 0.15], [0.4, 0.35], [0.6, 0.54], [0.7, 0.61], [0.9, 0.57], [1.0, 0.53], [1.1, 0.49], [1.1, 0.49], [1.2, 0.48]], "other_bands'_tops_eV": ["0.61"], "moved_with_spin": false, "rise_in_the_cell's_pressure_from_start_to_top_GPa": 0.08, "estimated_change_at_a_relaxed_volume_eV": {"barrier": 0.0}}}, {"hop": 4, "cell": 3, "between_sites_of": "Ti", "no_barrier": "From both sites the guest relaxed to within 1 Å of one place, so it makes no hop between them.", "no_binding": "The guest's places with and without the vacancy are 2.1 Å apart, so the difference between two sites would count as binding.", "substitution_energy_eV": {"r²SCAN": 5.44, "PBEsol": 5.36, "RPBE": 4.97}, "barrier_of_the_host's_own_atom_eV": {"r²SCAN": 0.59, "PBEsol": 0.45, "RPBE": 0.56}, "vacancy's_formation_energy_with_no_guest_eV": {"r²SCAN": 2.75, "PBEsol": 3.31, "RPBE": 2.3}, "in_r²SCAN": {"with_no_vacancy": {"distance_from_the_site_Å": 0.5, "neighbours": {"Al": {"count": 3, "shortest_Å": 2.52, "mean_Å": 2.77}, "N": {"count": 4, "shortest_Å": 2.12, "mean_Å": 2.32}, "Ti": {"count": 3, "shortest_Å": 2.77, "mean_Å": 2.9}}, "charge_e": 0.14, "volume_Å³": 18.0, "moment_μB": 0.0, "cell's_moment_μB": 1.7}, "at_the_start": {"neighbours": {"N": {"count": 2, "shortest_Å": 2.03, "mean_Å": 2.04}, "Ti": {"count": 4, "shortest_Å": 2.71, "mean_Å": 3.03}}, "charge_e": 0.22, "volume_Å³": 22.3, "moment_μB": 0.0, "cell's_moment_μB": 0.9, "atoms_near": "N 1.49 1.35 0.33; N -1.46 -1.32 -0.54; N 0.17 0.42 2.56; Ti -0.88 -0.65 -2.48; N -1.17 2.50 -0.56; N 1.60 -2.17 -1.38; Al 1.17 1.91 2.09; Ti 0.74 2.97 -0.42; Ti -0.16 -2.86 -1.17; Ti 2.99 0.98 -0.72; Al -3.18 -0.66 -0.81; N -0.37 -3.32 0.68; Ti -2.09 -2.52 1.18; Ti 1.20 -1.03 3.10; N 2.48 -1.73 1.74"}}}], "run_times": ["r²SCAN relaxations and elastic bands in our DFT code, for a hop into a vacancy, 4 runs (119 atoms): 36 to 44 s each on one H200.", "searches for lower electronic states, and single points in r²SCAN, PBEsol and RPBE, in our DFT code, 6 runs (119 to 120 atoms): 34 to 154 s each on one H200.", "a search for paths on the learned potential PET-MAD-S 1.6, 4 runs (119 atoms): 58 to 531 s each on 4 vCPUs (Intel Xeon).", "r²SCAN relaxations and elastic bands in our DFT code, for a hop into a vacancy, 4 runs (119 atoms): 17 to 65 s each on one H100.", "searches for lower electronic states, and single points in r²SCAN, PBEsol and RPBE, in our DFT code, 9 runs (119 to 120 atoms): 42 to 162 s each on one H100.", "r²SCAN relaxations in our DFT code, of a guest on the host's site, 4 runs (120 atoms): 228 to 423 s each on 8 vCPUs (Intel Xeon).", "r²SCAN relaxation of an element's crystal in our DFT code, 2 runs (1 to 2 atoms): 7 to 12 s each on 8 vCPUs (AMD EPYC).", "PBEsol relaxation of an element's crystal in our DFT code, 2 runs (1 to 2 atoms): 7 to 8 s each on 8 vCPUs (AMD EPYC).", "RPBE relaxation of an element's crystal in our DFT code, 2 runs (1 to 2 atoms): 7 to 8 s each on 8 vCPUs (AMD EPYC)."]}